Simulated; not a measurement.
{"formula": "Ba2ReO5", "space_group": "Pnma", "property": "surface energy and band edges", "of": {"face": "(1 0 0)", "termination": "half a plane of O, with BaO at 0.20 Å beneath it as cut"}, "method": {"name": "r²SCAN on a slab", "program": "dft"}, "notes": ["The cut leaves half of one plane on each side, and a face that ends in a whole plane can have very different values.", "The cut breaks 24.0 Ba–O (2.64 to 2.96 Å) and 3.0 Re–O (2.07 Å) bonds per nm², for the two new faces together.", "The slab is bare and stoichiometric. A learned potential (PET-OMat) chose its cut and starting positions, from which r²SCAN relaxed it.", "The values leave out spin–orbit coupling.", "The remaining notes are on the crystal's structure and ground state.", "The magnetic orders were compared without spin–orbit coupling, which is strong on Re, and can change which is lowest.", "r²SCAN can choose the wrong magnetic order, or give one to a crystal that really has none."], "caution": "Some of these results are doubtful; see the notes after them.", "values": {"surface_energy_J_per_m2": null, "ionisation_energy_eV": null, "electron_affinity_eV": null}, "structure": {"cell": {"a": 7.31, "b": 5.817, "c": 11.452}, "sites": [["Ba", "4c", 0.0315, 0.25, 0.2106], ["Ba", "4c", 0.3313, 0.25, 0.9224], ["Re", "4c", 0.3261, 0.25, 0.5646], ["O", "4a", 0, 0, 0], ["O", "4c", 0.226, 0.25, 0.4123], ["O", "4c", 0.4765, 0.25, 0.69], ["O", "8d", 0.1702, 0.0139, 0.6167]], "relaxed_in": "r²SCAN", "starting_structure": "a measured one from the Crystallography Open Database", "slab": {"atoms": 64, "thickness_A": 14.6, "surface_cell": {"a": 5.82, "b": 11.45, "gamma": 90.0}}}, "ground_state": {"method": "r²SCAN", "program": "dft", "energy_above_hull_meV_per_atom": 0, "magnetic_order": "antiferromagnetic"}, "notes_on_the_results": {"notes": ["More than 3.5 Å below the face, neighbouring atoms move 0.5 Å against each other as the slab relaxes, so it may no longer be a piece of this crystal. So its figures are unreliable, and none is given as a value.", "The remaining notes are on the crystal's structure and ground state.", "Against the structure on which the magnetic orders were first compared, the lowest one's relaxation strains the crystal by up to 2.0% and shifts atoms by up to 0.07 Å.", "Without a U, the gap in r²SCAN of a compound with moments on an open d shell can be several times too narrow."], "on_the_method": {"known_error": "None applies, since it gives no value."}}, "run_times": {"this_property": ["The learned potential PET-OMat, first guess at the structure, which DFT may not use (32 atoms): 9 s on 4 vCPUs (Intel Xeon).", "The learned potential PET-OMat, screening and relaxations of candidate slabs, 4 runs: from 90 s (at most 96 atoms, 1 face) to 7.4 min (at most 96 atoms, 11 faces) on 16 vCPUs, summing to 17 min.", "r²SCAN relaxation in a fixed cell, 10 runs (spin-polarised, cell with vacuum): from 58 s (32 atoms, 16 k-points, 6 steps) to 9.2 min (96 atoms, 28 k-points, 8 steps) on 16 vCPUs (AMD EPYC), summing to 41 min.", "r²SCAN single point, 13 runs (spin-polarised): from 26 s (32 atoms, 20 k-points, cell with vacuum) to 11 min (96 atoms, 40 k-points, cell with vacuum) on 16 vCPUs, summing to 44 min.", "r²SCAN single point (32 atoms, 9 k-points, spin-polarised, cell with vacuum): 63 s on 4 vCPUs (Intel Xeon).", "r²SCAN single point with band energies, 2 runs (spin-polarised): 19 s (32 atoms, 54 k-points, bands at 1 k-point) and 3.2 min (64 atoms, 20 k-points, bands at 22 k-points, cell with vacuum) on 16 vCPUs (AMD EPYC).", "r²SCAN single point with band energies (32 atoms, 18 k-points, bands at 1 k-point, spin-polarised): 47 s on 4 vCPUs (Intel Xeon).", "HSE06 single point with band energies (32 atoms, 18 k-points, bands at 1 k-point, spin-polarised): 86 s on 16 vCPUs (AMD EPYC).", "HSE06 single point, 3 runs (spin-polarised, cell with vacuum): from 2.1 min (32 atoms, 9 k-points) to 12 min (64 atoms, 8 k-points) on 16 vCPUs (AMD EPYC), summing to 24 min.", "Together these used 35 vCPU-hours.", "These runs were for 4 cuts of its faces together."]}}